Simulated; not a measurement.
{"material": "amorphous SiO₂/largely crystalline HfO₂ with an oxide layer of 50% C and 50% Dy", "family": "dipole layers between amorphous silica and largely crystalline hafnia", "design": {"dopant": "Dy", "codopant": "C", "share": 50}, "added_cations_1e14_per_cm2": {"C": 3.63, "Dy": 3.63}, "method": "Learned potentials made this structure. NEP89 quenched the two films, and PET-MAD relaxed them, and then, with every mass set to 25 u, melted the middle of the stack at 5000 K, held it at 3200 K for 4.5 ps, cooled it to 1400 K in 9 ps and then to 100 K, and relaxed it. r²SCAN in our DFT code at 500 eV (PAW, Γ point, dipole correction) then relaxed it for up to 12 steps, towards 0.12 eV/Å. Atoms tagged 0 stayed where the potentials put them, and those tagged 2 moved as one body. The undoped stacks' and crystalline oxides' values were calculated beforehand in our DFT code, with the same PAW files. A threshold shift is the vacuum step of a blank, which is the same stack with a layer of HfO₂, less this stack's. The learned potential is poor for open 4f shells, so it melted Y in place of Dy, and only the DFT relaxation tells the two apart. There Dy is trivalent, with its 4f electrons held in the core, so their levels are left out of the gap. In trials with C alone, no chain of bonds joined the silica to the hafnia in 12 of 16 cells. The shift of such a cell is that of two separate faces with the oxide between them, and not of a bonded gate stack. About half of the carbon was free CO₂.", "check_against_measurements": "This method missed its check: for six elements, differences between mean shifts were 0.32 V off, where 0.25 was allowed and predicting no change gives 0.44. That supports a large change's direction, and not its size. The other quantities are unchecked. No measured shift was compared for C. Measured with Dy alone, in other stacks: about −0.25 V from a 1 nm cap, of which an unknown share reached the interface (Van Elshocht et al., Journal of Vacuum Science and Technology B 27, 209, 2009).", "limits": "There is no silicon channel, gate metal or fixed charge, and the layer was put at the interface by hand. The potentials have no explicit long-range electrostatics. PET-MAD's energies favour large dipoles more than r²SCAN's do, so it probably exaggerates differences between layers. The slab's free faces can set its gap. The melt's height is fixed by an assumed volume for each oxide, which the added thickness mostly repeats.", "note": "This is one small glass. Its step scatters from glass to glass by 0.6 to 1.2 V, depending on the layer, so only the mean of many is a prediction. A state's shares are as our DFT code divides it among the atoms, and another division would give other shares.", "caution": "Some of these results are doubtful; see the notes after them.", "zero_of_the_shifts": "The blank only adds HfO₂ to HfO₂, which should shift nothing, yet its vacuum step lies 0.26 ± 0.05 V from that of the stack with no layer, for an unknown cause. So the zero of these shifts is unsure by about that much, and those from the blank were mostly more negative than the measured ones.", "threshold_shift_of_all_cells_V": {"mean": -0.302, "standard_error": 0.087, "cells": 124, "mean_from_the_stack_with_no_layer": -0.033}, "r2SCAN": {"vacuum_step_hafnia_less_silica_eV": -1.933, "slab_gap_eV": 4.161, "highest_filled_state_shares": {"Si": 0.0, "O": 0.94, "Hf": 0.06, "Dy": 0.0, "C": 0.0}, "lowest_empty_state_shares": {"Si": 0.0, "O": 0.4, "Hf": 0.6, "Dy": 0.0, "C": 0.0}, "threshold_shift_V": 0.39, "largest_force_left_eV_per_angstrom": 0.964, "dopants": {"C": {"effective_coordination_number": 2.48, "oxygen_bond_angstrom": 1.22, "share_of_its_oxygens_on_Si": 0.1, "share_of_its_oxygens_on_Hf": 0.3}, "Dy": {"effective_coordination_number": 4.58, "oxygen_bond_angstrom": 2.217, "share_of_its_oxygens_on_Si": 0.53, "share_of_its_oxygens_on_Hf": 0.42}}, "Si_O_Si_bridges": 41, "oxygens_on_one_Si": 14, "O_O_bonds": 0}, "structure_from_the_learned_potentials": {"cell_angstrom": [10.5, 10.5, 30.0], "elements": "Si O Si Si Si O O O O Si O O Si O O O O O Si O O Si O O Si Si O Si O Si O O O O Si O O Si O Si O O O Si Si O Si Si Si O Si O O O Si O O O O O O O O Si O O O O O Si O O Hf O Hf O O O O O O Hf O O O Hf Hf O Hf O O Hf Hf Hf O O Hf O Hf O O Hf Hf Hf O Hf O O O Hf O O Hf Hf Hf O O O O O O Hf O O Hf O O O O O O O O O O Hf O O Hf Hf O O O O O O O O O O O O Dy Dy Dy O O C O C C Dy O O O C", "tags": "0000100111000100000111001101100111011011100001101100001110011011110010002212121222122121222221112111211221222211221221211221112222211111121111111111111111111111111111", "positions_angstrom": [[8.664, 9.329, 6.407], [10.185, 8.838, 6.346], [7.684, 6.596, 6.26], [7.259, 2.282, 8.686], [5.598, 4.314, 12.237], [2.057, 10.131, 6.328], [5.978, 1.662, 7.892], [0.935, 7.344, 10.656], [3.021, 8.734, 12.922], [2.837, 2.416, 9.245], [9.453, 3.037, 5.413], [3.985, 9.291, 7.803], [4.941, 5.082, 6.433], [8.977, 8.129, 13.529], [10.035, 4.465, 7.662], [1.264, 8.725, 8.392], [8.048, 9.364, 7.927], [1.68, 3.224, 8.459], [7.469, 8.053, 8.726], [0.53, 9.685, 13.062], [3.326, 7.524, 9.554], [3.384, 9.019, 18.86], [6.226, 5.941, 5.917], [8.746, 0.332, 5.796], [5.337, 4.371, 9.338], [3.434, 9.709, 11.66], [8.416, 2.32, 7.57], [9.485, 9.707, 13.672], [4.232, 3.205, 9.331], [5.539, 1.998, 6.346], [4.389, 0.881, 6.076], [9.919, 5.967, 12.206], [9.443, 5.78, 14.707], [7.526, 1.348, 9.957], [3.386, 0.126, 7.117], [3.767, 0.622, 12.35], [0.446, 4.864, 10.09], [2.026, 5.938, 6.28], [9.665, 10.046, 15.227], [1.657, 8.808, 13.873], [6.834, 3.786, 9.14], [6.88, 1.986, 5.424], [7.811, 8.13, 5.659], [4.512, 8.522, 9.104], [0.859, 4.606, 8.576], [2.477, 2.213, 10.822], [3.312, 2.21, 12.237], [1.22, 8.806, 6.77], [0.78, 5.866, 11.305], [5.363, 5.095, 10.82], [9.922, 4.499, 6.033], [8.8, 5.603, 5.638], [1.813, 5.718, 7.881], [5.887, 7.891, 8.586], [9.912, 6.829, 13.568], [1.983, 5.358, 12.201], [1.827, 9.312, 15.376], [4.932, 5.23, 8.037], [3.539, 5.602, 5.815], [2.218, 9.643, 10.6], [4.775, 2.936, 12.138], [0.9, 5.006, 5.517], [4.779, 9.36, 10.633], [1.879, 8.27, 9.78], [7.807, 8.353, 10.256], [10.177, 2.06, 11.192], [4.967, 3.49, 6.122], [1.839, 7.519, 6.027], [0.988, 7.252, 13.942], [8.409, 1.913, 5.999], [7.998, 6.759, 7.874], [3.024, 1.074, 8.361], [6.223, 5.209, 23.061], [7.335, 3.459, 22.771], [8.38, 0.863, 18.29], [10.056, 10.456, 22.573], [6.513, 1.354, 17.324], [7.666, 1.71, 24.585], [8.396, 7.818, 20.043], [4.857, 1.706, 24.537], [10.055, 3.452, 22.569], [3.559, 10.456, 24.16], [1.207, 5.14, 16.314], [2.087, 10.455, 22.768], [7.336, 10.461, 22.771], [9.911, 6.756, 20.491], [0.971, 1.706, 23.05], [8.389, 1.882, 16.328], [0.973, 8.706, 23.052], [2.415, 8.707, 24.582], [2.414, 1.709, 24.576], [8.811, 3.456, 24.158], [0.973, 5.205, 23.051], [6.738, 5.446, 17.34], [6.297, 1.863, 20.988], [10.412, 0.366, 18.613], [6.224, 8.71, 23.059], [8.529, 9.522, 17.58], [10.391, 3.622, 20.247], [8.818, 2.507, 19.583], [4.807, 10.459, 22.577], [1.198, 10.363, 20.084], [9.862, 6.001, 16.78], [8.81, 10.458, 24.16], [7.668, 5.207, 24.587], [0.309, 9.607, 16.8], [10.109, 1.707, 24.529], [4.857, 5.208, 24.535], [2.085, 6.956, 22.769], [6.221, 1.709, 23.06], [3.185, 9.721, 20.355], [3.912, 1.717, 20.012], [3.56, 6.955, 24.161], [3.557, 3.456, 24.16], [5.213, 0.141, 20.358], [10.054, 6.955, 22.569], [4.857, 8.706, 24.532], [0.97, 5.218, 21.025], [2.414, 5.206, 24.581], [7.107, 10.434, 19.506], [1.086, 1.839, 20.933], [8.813, 6.956, 24.16], [7.667, 8.712, 24.586], [8.026, 6.956, 17.39], [2.989, 3.24, 20.634], [3.262, 7.407, 19.048], [4.806, 6.957, 22.576], [10.109, 5.204, 24.526], [4.806, 3.456, 22.577], [2.086, 3.458, 22.764], [10.109, 8.702, 24.528], [3.096, 2.724, 16.434], [0.618, 8.593, 20.791], [5.761, 8.573, 20.825], [0.251, 7.73, 17.16], [4.854, 6.68, 20.399], [8.814, 4.919, 20.648], [7.335, 6.96, 22.776], [7.182, 3.606, 20.359], [7.176, 8.485, 18.716], [2.048, 9.69, 18.205], [5.866, 6.798, 18.656], [4.035, 5.546, 15.566], [1.643, 3.504, 19.126], [6.138, 5.258, 21.011], [1.147, 1.484, 16.293], [9.958, 2.88, 13.346], [7.066, 4.17, 12.788], [6.466, 2.607, 15.454], [8.46, 0.085, 12.814], [10.442, 5.611, 18.77], [6.216, 5.369, 15.226], [7.206, 10.176, 11.132], [2.207, 4.852, 14.24], [2.119, 5.517, 18.328], [6.454, 3.999, 18.612], [4.87, 9.543, 18.49], [2.133, 2.089, 16.37], [3.679, 4.992, 19.985], [7.071, 1.945, 16.349], [5.01, 5.359, 14.795], [8.139, 3.84, 14.602], [4.719, 5.161, 13.518], [2.514, 2.832, 13.477], [8.4, 4.532, 16.706], [10.063, 2.447, 12.257]]}, "structure_after_r2SCAN": {"cell_angstrom": [10.5, 10.5, 30.0], "elements": "Si O Si Si Si O O O O Si O O Si O O O O O Si O O Si O O Si Si O Si O Si O O O O Si O O Si O Si O O O Si Si O Si Si Si O Si O O O Si O O O O O O O O Si O O O O O Si O O Hf O Hf O O O O O O Hf O O O Hf Hf O Hf O O Hf Hf Hf O O Hf O Hf O O Hf Hf Hf O Hf O O O Hf O O Hf Hf Hf O O O O O O Hf O O Hf O O O O O O O O O O Hf O O Hf Hf O O O O O O O O O O O O Dy Dy Dy O O C O C C Dy O O O C", "tags": "0000100111000100000111001101100111011011100001101100001110011011110010002212121222122121222221112111211221222211221221211221112222211111121111111111111111111111111111", "positions_angstrom": [[8.664, 9.329, 6.407], [10.185, 8.838, 6.346], [7.684, 6.596, 6.26], [7.259, 2.282, 8.686], [5.584, 4.251, 12.187], [2.057, 10.131, 6.328], [5.978, 1.662, 7.892], [0.973, 7.327, 10.633], [3.081, 8.586, 12.755], [2.834, 2.41, 9.242], [9.453, 3.037, 5.413], [3.985, 9.291, 7.803], [4.941, 5.082, 6.433], [9.029, 8.077, 13.762], [10.035, 4.465, 7.662], [1.264, 8.725, 8.392], [8.048, 9.364, 7.927], [1.68, 3.224, 8.459], [7.469, 8.053, 8.726], [0.549, 9.514, 12.938], [3.342, 7.516, 9.554], [3.346, 8.5, 18.695], [6.226, 5.941, 5.917], [8.746, 0.332, 5.796], [5.334, 4.356, 9.321], [3.465, 9.676, 11.597], [8.416, 2.32, 7.57], [9.547, 9.648, 13.636], [4.23, 3.193, 9.324], [5.539, 1.998, 6.346], [4.389, 0.881, 6.076], [9.814, 6.107, 12.078], [9.519, 5.512, 14.508], [7.529, 1.356, 9.962], [3.386, 0.126, 7.117], [3.764, 0.555, 12.353], [0.349, 4.866, 10.047], [2.026, 5.938, 6.28], [9.845, 10.249, 15.1], [1.716, 8.636, 13.677], [6.834, 3.783, 9.129], [6.88, 1.986, 5.424], [7.811, 8.13, 5.659], [4.512, 8.522, 9.104], [0.859, 4.606, 8.576], [2.481, 2.17, 10.816], [3.321, 2.141, 12.223], [1.22, 8.806, 6.77], [0.696, 5.859, 11.257], [5.349, 5.074, 10.8], [9.922, 4.499, 6.033], [8.8, 5.603, 5.638], [1.813, 5.718, 7.881], [5.887, 7.891, 8.586], [9.912, 6.752, 13.539], [1.862, 5.236, 12.12], [2.011, 9.165, 15.155], [4.932, 5.23, 8.037], [3.539, 5.602, 5.815], [2.24, 9.657, 10.551], [4.775, 2.866, 12.084], [0.9, 5.006, 5.517], [4.808, 9.37, 10.59], [1.896, 8.266, 9.765], [7.813, 8.349, 10.254], [10.264, 1.602, 10.918], [4.967, 3.49, 6.122], [1.839, 7.519, 6.027], [1.037, 7.109, 13.795], [8.409, 1.913, 5.999], [7.998, 6.759, 7.874], [3.024, 1.074, 8.361], [6.17, 4.654, 22.869], [7.282, 2.904, 22.579], [8.22, 0.355, 17.958], [10.003, 9.901, 22.381], [6.322, 1.132, 17.141], [7.613, 1.155, 24.393], [8.372, 7.421, 19.843], [4.804, 1.151, 24.345], [10.002, 2.897, 22.377], [3.506, 9.901, 23.968], [1.232, 4.839, 16.165], [2.034, 9.9, 22.576], [7.284, 9.906, 22.58], [9.846, 6.278, 20.285], [0.919, 1.151, 22.858], [8.156, 1.607, 16.08], [0.92, 8.151, 22.861], [2.362, 8.152, 24.391], [2.361, 1.154, 24.384], [8.758, 2.901, 23.966], [0.92, 4.65, 22.859], [6.776, 4.945, 17.114], [6.22, 1.342, 20.805], [10.282, -0.203, 18.359], [6.171, 8.155, 22.867], [8.126, 9.092, 17.194], [10.314, 2.926, 20.194], [8.745, 1.906, 19.412], [4.754, 9.904, 22.385], [1.08, 9.789, 19.852], [9.888, 5.736, 16.609], [8.758, 9.903, 23.968], [7.615, 4.652, 24.395], [0.495, 9.395, 16.477], [10.056, 1.152, 24.338], [4.805, 4.652, 24.344], [2.033, 6.401, 22.577], [6.168, 1.154, 22.868], [3.107, 9.269, 20.146], [3.856, 1.263, 19.762], [3.507, 6.4, 23.969], [3.504, 2.901, 23.968], [5.146, -0.343, 20.156], [10.001, 6.4, 22.377], [4.804, 8.151, 24.341], [0.855, 4.624, 20.831], [2.361, 4.651, 24.39], [7.008, 9.984, 19.275], [1.039, 1.231, 20.749], [8.76, 6.401, 23.969], [7.614, 8.157, 24.395], [8.021, 6.474, 17.312], [2.925, 2.744, 20.453], [3.259, 6.896, 18.927], [4.753, 6.402, 22.384], [10.056, 4.649, 24.334], [4.753, 2.901, 22.386], [2.033, 2.903, 22.573], [10.056, 8.146, 24.337], [3.4, 2.9, 16.862], [0.584, 8.06, 20.638], [5.703, 8.053, 20.621], [-0.054, 7.603, 16.29], [4.856, 6.15, 20.197], [8.833, 4.374, 20.252], [7.282, 6.405, 22.584], [7.144, 3.068, 20.133], [7.076, 7.995, 18.512], [1.981, 9.083, 18.017], [5.818, 6.26, 18.436], [4.054, 5.442, 15.468], [1.484, 3.053, 18.974], [6.141, 4.726, 20.824], [1.801, 1.259, 16.488], [9.912, 2.717, 12.923], [7.046, 4.023, 12.726], [6.381, 2.833, 15.636], [8.51, -0.013, 12.762], [10.716, 5.856, 18.497], [6.242, 5.371, 15.06], [7.206, 10.16, 11.115], [2.22, 4.766, 14.137], [2.183, 5.035, 18.154], [6.473, 3.528, 18.419], [4.812, 9.032, 18.288], [2.597, 2.074, 16.676], [3.666, 4.45, 19.835], [6.907, 1.857, 16.28], [5.032, 5.32, 14.683], [8.228, 3.566, 14.42], [4.71, 5.134, 13.403], [2.554, 2.74, 13.487], [8.548, 4.178, 16.508], [10.076, 2.146, 11.906]]}, "notes_on_the_results": {"known_limit": "Where our DFT code holds a lanthanide's 4f shell in the core, it uses pslibrary's PAW files with an added f projector. That projector was set by agreement with VASP, so a repeat in VASP isn't wholly independent. "}, "run_times": ["melt and quench of 2 cells with the learned potential PET-MAD, 64 runs (166 atoms): 3,417 to 6,874 s each on 4 vCPUs (AMD EPYC, Intel Xeon).", "r²SCAN relaxation in our DFT code, 124 runs (166 atoms): 164 to 922 s each on 16 vCPUs (AMD EPYC, Intel Xeon).", "HSE06 single point in our DFT code, 4 runs (166 atoms): 474 to 797 s each on 16 vCPUs (AMD EPYC, Intel Xeon)."]}